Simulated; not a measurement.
{"formula": "Y2V2Ge2C", "space_group": "I4/mmm", "property": "magnetic ground state among collinear orders", "method": {"name": "r²SCAN", "program": "dft", "known_error": "On metals of V to Ni other than oxides and halides in our tests, it told rightly whether a magnet has a net moment or is an antiferromagnet in 82 of 96, made strong magnets' net moments 14% too large on average, and gave moments to 13 of 22 that have no magnetic order. Its competing phases and elements may have used any of our builds. Put on one zero, their energies agreed within 0.13 meV per atom in nine of ten, but about one magnetic run in fifty ended in another state."}, "notes": ["The moments are spins alone, and a site's is that within a sphere whose radius is about 0.4 of its atom's shortest bond.", "Plain r²SCAN's moments in the antiferromagnetic metals that we tested were about right where the measured ones are large, but 1 to 2 μB too high where those are about 2 μB or less. Plain r²SCAN also gives moments, small or large, to many metals that have no magnetic order."], "caution": "Some of these results are doubtful; see the notes after them.", "values": {"magnetic_order": "antiferromagnetic", "kind_of_order_is_decided_in_this_method": true, "net_moment_μB_per_formula_unit": 0.0, "site_moments_μB": {"V": [1.0, -1.0], "Ge": [0.05, -0.05, 0.0]}, "list_of_orders": [{"order": "parallel spins (1.3 μB on V)", "energy_meV_per_magnetic_atom": 0}, {"order": "the ground state's order (spins opposed in half of the V–V pairs at 2.90 Å, none of the other V–V pairs at 4.10 Å and half of the V–V pairs at 7.39 Å)", "energy_meV_per_magnetic_atom": 7.4}, {"order": "spins opposed in all of the V–V pairs at 2.90 Å, none of the other V–V pairs at 4.10 Å and none of the V–V pairs at 7.39 Å", "energy_meV_per_magnetic_atom": 23}]}, "structure": {"cell": {"a": 4.083, "c": 14.76}, "sites": [["Y", "4e", 0, 0, 0.1653], ["V", "4c", 0, 0.5, 0], ["Ge", "4e", 0, 0, 0.3774], ["C", "2a", 0, 0, 0]], "relaxed_in": "r²SCAN", "starting_structure": "a calculated one from the Alexandria database"}, "ground_state": {"method": "r²SCAN", "program": "dft", "energy_above_hull_meV_per_atom": 7}, "notes_on_the_results": {"notes": ["By their coarse meshes of k-points, the list's energies can be several meV off.", "Spins are opposed in half of the V–V pairs at 2.89 Å and in half at 4.08 Å.", "This is the lowest state found from ten collinear starts. The list's distances and energies, per V, are from rougher runs with fewer k-points, on the structure relaxed from parallel spins. With the two compared states relaxed and with the full k-points, this state lies 5.1 meV per V below parallel spins. The list leaves out further states, from +25 up.", "In its magnetic order, a distortion shifts atoms by up to 0.03 Å, which is averaged out in the structure that is given."]}}